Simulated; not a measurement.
{"guest": "Ge", "face": "γ-TiAl(110)", "about": "Ge in place of Al, from the face inwards. That bears on whether it gathers at the face of a growing film of TiAl, or is buried in it. The face was cut from the crystal with a = 2.81, c = 4.06 Å, with Al outermost. Its indices are those of the usual four-atom cell, whose a is √2 times that one. In r²SCAN+rVV10 a thinner clean slab has a lower magnetic state, which isn't used.", "method": "Plane-wave PAW DFT in VASP 6.6.1, with its usual datasets at 450 eV. rev-vdW-DF2 made the structures, from the proposals of the learned potential PET-MAD. RPBE, BEEF-vdW and r²SCAN+rVV10 are single points on those, with all lengths scaled to each one's own lattice. The face is an ideal one, in a small cell with no other defect, and energies are electronic unless they say otherwise. The slab is Al30Ti24, 11.2 Å thick with its lowest 18 atoms held, in a cell of 0.68 nm² by 24.7 Å. Its k-mesh is 3×3 for structures and 4×4 shifted for energies, which are extrapolated from a Gaussian smearing of 0.2 eV, and have a dipole correction. The slab's runs have no spin, and each state was tested for a magnet from one start in rev-vdW-DF2. Against rev-vdW-DF2's, lengths are +1.2% in RPBE, +0.4% in BEEF-vdW, +0.0% in r²SCAN+rVV10. The guest is counted from solid Ge, and the atom that it replaces from solid Al, which needn't be in equilibrium with this compound.", "search": "One Al atom was replaced in each of 3 of its planes. At each site, PET-MAD relaxed 32 starts up to 1.5 Å off the site, and DFT the lowest one or two that stayed within 2.4 Å of it and left the other atoms on theirs. Any structure in which whole planes of the film had slid was set aside, even if lower, since these values are for the unfaulted film. The guest may be lower between the atoms, on top of the face, or where a neighbour has filled the site, none of which is sought here, and nor is any barrier.", "known_errors": ["Our check against measurements, mostly quoted ones, had only lone atoms in pure metals, with no halogen and only two on a lattice site. It added the interstitials' zero-point energies. For the deepest H's energy against the enthalpy of solution in the bulk, in 14 cases (H), rev-vdW-DF2 was off by a mean 0.11 eV (24% of their mean size), and by 21% in the changes between them, which met our mark. The first figure is 42% in RPBE, 52% in BEEF-vdW and 23% in r²SCAN+rVV10. For the face's state against the deepest, beside the enthalpy of segregation, in 15 cases (C, S, Si and H), rev-vdW-DF2 was off by a mean 0.29 eV (23% of their mean size), and by 56% in the changes between them, which missed our mark. The first figure is 25% in RPBE, 25% in BEEF-vdW and 30% in r²SCAN+rVV10. Those on a lattice site were off by 0.70 eV (50%) and 0.75 eV (79%), against measurements that we had marked beforehand as weak.", "In random samples, the differences between a case's states and tops moved by a mean 0.01 eV (1% of their mean size) and at most 0.10 eV, in 174 cases, with two more k-points each way in rev-vdW-DF2. Lone atoms' formation energies then moved by a mean 0.01 eV (1% of their mean size) and at most 0.14 eV, in 171 cases. The Bader charges' grid wasn't tested.", "Our DFT code, a second code with its own datasets, differed on the energies between states and tops by a mean 0.02 eV (1% of their mean size) and at most 0.14 eV, in 122 cases, and in r²SCAN+rVV10 by a mean 0.02 eV (1% of their mean size) and at most 0.15 eV, in 122 cases. It didn't repeat the formation energies.", "On lattice sites, a larger slab moved those differences in rev-vdW-DF2 by a mean 0.11 eV (13% of their mean size) and at most 0.53 eV, in 18 cases, and the formation energies by a mean 0.09 eV (5% of their mean size) and at most 0.59 eV, in 20 cases.", "Between the atoms, a larger slab moved those differences in rev-vdW-DF2 by a mean 0.08 eV (4% of their mean size) and at most 0.37 eV, in 9 cases, and the formation energies by a mean 0.05 eV (4% of their mean size) and at most 0.20 eV, in 9 cases.", "With three times the starts, on the same potential, 1 of 119 states and 1 of 15 tops were new or over 0.05 eV lower."], "sites": [{"site_under_the_outermost_atoms_Å": 0.0, "the_guest_lies": "in the site", "formation_energy_eV": {"rev-vdW-DF2": -0.59, "RPBE": -0.57, "BEEF-vdW": -0.58, "r²SCAN+rVV10": -0.63, "range": "0.06 eV, 10% of their mean size", "signs": "agree"}, "energy_over_that_at_5.5_Å_eV": {"rev-vdW-DF2": -0.31, "RPBE": -0.42, "BEEF-vdW": -0.44, "r²SCAN+rVV10": -0.34, "range": "0.13 eV, 34% of their mean size", "signs": "agree"}, "in_rev-vdW-DF2": {"move_off_the_site_Å": 0.16, "height_over_the_clean_face's_outermost_atoms_Å": -0.16, "nearest_neighbours_Å": {"Al": [2.63, 2.79, 2.8], "Ti": [2.71, 2.71, 2.72, 2.72]}, "bader_charge_e": -1.37, "largest_move_of_a_film_atom_Å": 0.05, "it_and_its_neighbours_Å": "Ge 0.00 0.00 -0.16; Al 0.00 0.00 -2.78; Ti 2.37 -0.65 -1.31; Ti -2.37 0.65 -1.31; Ti -1.47 -1.98 -1.30; Ti 1.47 1.98 -1.30; Al -0.91 2.64 -0.01; Al 0.91 -2.64 -0.01"}}, {"site_under_the_outermost_atoms_Å": 2.7, "the_guest_lies": "in the site", "formation_energy_eV": {"rev-vdW-DF2": -0.22, "RPBE": -0.1, "BEEF-vdW": -0.09, "r²SCAN+rVV10": -0.22, "range": "0.13 eV, 83% of their mean size", "signs": "agree"}, "energy_over_that_at_5.5_Å_eV": {"rev-vdW-DF2": 0.06, "RPBE": 0.05, "BEEF-vdW": 0.05, "r²SCAN+rVV10": 0.08, "range": "0.03 eV, of values near zero", "signs": "agree"}, "in_rev-vdW-DF2": {"move_off_the_site_Å": 0.0, "height_over_the_clean_face's_outermost_atoms_Å": -2.74, "nearest_neighbours_Å": {"Al": [2.75, 2.84, 2.84, 2.84], "Ti": [2.82, 2.82, 2.82, 2.82, 2.82, 2.82, 2.83, 2.83]}, "bader_charge_e": -1.5, "largest_move_of_a_film_atom_Å": 0.04, "it_and_its_neighbours_Å": "Ge 0.00 0.00 -2.74; Al 0.00 0.00 0.01; Ti 2.35 -0.67 -1.33; Ti -2.35 0.66 -4.15; Ti -2.35 0.67 -1.33; Ti 1.44 1.97 -4.15; Ti 2.35 -0.67 -4.15; Ti -1.45 -1.98 -1.33; Ti -1.44 -1.98 -4.15; Ti 1.45 1.98 -1.33; Al -0.93 2.68 -2.75; Al 0.92 -2.68 -2.75; Al 0.00 0.00 -5.58"}}, {"site_under_the_outermost_atoms_Å": 5.5, "the_guest_lies": "in the site", "formation_energy_eV": {"rev-vdW-DF2": -0.28, "RPBE": -0.15, "BEEF-vdW": -0.14, "r²SCAN+rVV10": -0.3, "range": "0.16 eV, 74% of their mean size", "signs": "agree"}, "in_rev-vdW-DF2": {"move_off_the_site_Å": 0.0, "height_over_the_clean_face's_outermost_atoms_Å": -5.55, "nearest_neighbours_Å": {"Al": [2.81, 2.83, 2.83, 2.83], "Ti": [2.81, 2.81, 2.81, 2.81, 2.81, 2.81, 2.82, 2.82]}, "bader_charge_e": -1.52, "largest_move_of_a_film_atom_Å": 0.03, "it_and_its_neighbours_Å": "Ge 0.00 0.00 -5.55; Al 0.00 0.00 -8.35; Ti 2.35 -0.66 -4.17; Ti -1.44 -1.98 -4.17; Ti -2.36 0.67 -4.17; Ti 1.44 1.98 -4.17; Ti -2.36 0.66 -6.93; Ti 1.45 1.98 -6.93; Ti -1.45 -1.98 -6.93; Ti 2.36 -0.66 -6.93; Al 0.00 0.00 -2.72; Al -0.92 2.68 -5.55; Al 0.92 -2.68 -5.55"}}], "run_times": ["rev-vdW-DF2 single points on a crystal at several volumes in VASP, 3 runs (1 to 2 atoms): 267 to 756 s each on 16 vCPUs (AMD EPYC, Intel Xeon).", "RPBE single points on a crystal at several volumes in VASP, 3 runs (1 to 2 atoms): 19 to 44 s each on 16 vCPUs (AMD EPYC).", "BEEF-vdW single points on a crystal at several volumes in VASP, 3 runs (1 to 2 atoms): 256 to 414 s each on 16 vCPUs (AMD EPYC, Intel Xeon).", "r²SCAN+rVV10 single points on a crystal at several volumes in VASP, 3 runs (1 to 2 atoms): 100 to 207 s each on 16 vCPUs (AMD EPYC).", "a search with the learned potential PET-MAD, 4 runs (54 atoms): 42 to 78 s each on 16 vCPUs (AMD EPYC).", "rev-vdW-DF2 relaxation of a slab in VASP, with the learned potential PET-MAD choosing the steps, 5 runs (54 atoms): 562 to 2,014 s each on 16 vCPUs (AMD EPYC, Intel Xeon).", "rev-vdW-DF2 single point on a slab in VASP, with Bader's charges by critic2, 4 runs (54 atoms): 651 to 1,322 s each on 16 vCPUs (AMD EPYC, Intel Xeon).", "RPBE, BEEF-vdW and r²SCAN+rVV10 single points on a slab in VASP, 4 runs (54 atoms): 2,292 to 10,888 s each on 16 vCPUs (AMD EPYC, Intel Xeon).", "rev-vdW-DF2 test for spin in VASP, 4 runs (54 atoms): 1,442 to 3,096 s each on 16 vCPUs (AMD EPYC, Intel Xeon)."]}